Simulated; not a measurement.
{"material": "amorphous Si₅₀Ca₂₇B₁₄Y₉ oxynitride with 39% N", "nominal_atomic_percent": {"B": 5.95, "Ca": 11.48, "N": 22.41, "O": 35.06, "Si": 21.26, "Y": 3.83}, "how_its_cells_were_made": "The learned potential PET-MAD-S 1.6 cooled 6 melts of about 99 atoms (starting temperature 3700 to 4500 K) at 100 to 120 K/ps, with its pressure corrected to DFT's, to 45% of their starting temperature, and then to 300 K in a few ps. VASP, in r²SCAN+rVV10 without spin, then relaxed each glass's atoms and volume at 0 K. Springs kept the hot anions from pairing. So fast a quench leaves more disorder than a real glass has, and the composition may really crystallise or unmix.", "caution": "Some of these results are doubtful; see the notes after them.", "cell": "Number 2 of 6. One cell's values scatter about the glass's.", "atoms_in_the_cell": {"B": 6, "Ca": 12, "N": 23, "O": 35, "Si": 22, "Y": 3}, "structure": {"method": "A learned potential's quench, last relaxed in r²SCAN+rVV10 by our DFT code.", "cubic_cell_side_angstrom": 11.122, "positions_angstrom": {"B": [[1.91, 1.11, 5.75], [2.3, 10.44, 2.4], [5.67, 9.03, 4.67], [1.62, 6.89, 4.26], [0.35, 9.72, 8.64], [9.65, 2.41, 9.81]], "Ca": [[6.06, 0.03, 2.04], [4.41, 8.21, 2.27], [8.58, 1.49, 7.57], [9.2, 10.24, 10.2], [8.58, 10.11, 3.92], [1.29, 8.18, 0.4], [6.34, 9.89, 7.59], [7.06, 6.65, 4.22], [9.41, 5.28, 5.68], [10.49, 4.35, 1.84], [2.96, 9.9, 6.98], [6.27, 3.82, 0.57]], "N": [[1.35, 10.3, 1.48], [1.75, 4.09, 10.41], [0.47, 10.02, 10.04], [2.78, 7.08, 3.69], [3.34, 10.4, 3.25], [5.7, 10.25, 11.03], [6.32, 9.08, 3.52], [3.11, 11.12, 10.58], [3.36, 0.98, 5.77], [3.34, 4.31, 4.25], [8.58, 3.26, 9.36], [10.95, 2.61, 8.97], [10.24, 10.16, 7.78], [1.2, 0.28, 6.61], [5.0, 8.81, 5.83], [10.07, 3.12, 6.35], [1.27, 2.18, 4.89], [3.5, 2.04, 3.22], [8.36, 3.06, 1.67], [5.66, 7.05, 7.98], [9.55, 1.38, 10.77], [8.11, 8.36, 8.51], [0.5, 6.73, 4.97]], "O": [[1.38, 4.27, 7.21], [7.5, 0.11, 9.12], [9.98, 0.69, 5.35], [0.72, 6.13, 1.0], [10.06, 7.71, 6.64], [5.34, 2.98, 5.24], [9.22, 7.78, 4.04], [5.13, 1.1, 9.2], [10.27, 5.14, 10.48], [9.97, 2.79, 3.69], [4.81, 6.09, 5.46], [3.16, 7.21, 7.16], [8.25, 4.71, 3.85], [4.09, 2.78, 10.8], [8.25, 9.68, 6.12], [8.32, 0.2, 1.82], [1.18, 8.85, 7.98], [1.43, 6.61, 9.65], [6.65, 1.02, 6.59], [7.62, 2.03, 4.3], [4.24, 9.33, 8.85], [7.72, 6.34, 6.5], [2.56, 2.03, 8.89], [5.14, 6.21, 2.96], [6.8, 1.54, 0.2], [3.84, 4.44, 8.61], [1.23, 3.65, 2.52], [1.16, 1.52, 11.08], [5.76, 3.47, 2.65], [5.49, 0.61, 4.2], [10.97, 9.52, 5.05], [10.24, 5.15, 7.99], [7.89, 5.83, 9.19], [4.27, 5.41, 10.94], [3.59, 8.45, 0.07]], "Si": [[3.48, 4.22, 10.2], [1.42, 11.02, 11.04], [3.81, 0.65, 4.17], [11.02, 3.66, 7.59], [6.33, 0.44, 10.16], [10.64, 2.22, 5.06], [3.72, 1.43, 9.92], [10.45, 7.97, 5.03], [0.78, 5.48, 10.65], [10.9, 10.72, 6.23], [8.43, 1.56, 0.89], [7.35, 6.89, 8.01], [9.14, 4.82, 9.28], [6.32, 1.65, 5.19], [1.24, 2.55, 9.85], [9.07, 8.94, 7.3], [8.34, 3.17, 3.35], [2.14, 3.05, 3.61], [4.73, 7.28, 6.59], [4.63, 3.25, 3.7], [3.97, 5.9, 4.02], [4.21, 9.79, 10.42]], "Y": [[3.95, 7.0, 9.37], [1.0, 6.73, 7.45], [3.37, 3.34, 6.77]]}}, "density": {"method": "The volume that VASP's r²SCAN+rVV10 gave after the learned potential's quench.", "known_error": "It was 4% from the measured density (root mean square) in 45 oxide glasses and dense films.", "g_per_cm3": 2.79}, "thermal_conductivity": {"method": "Calculated by the harmonic theory of Allen and Feldman, in r²SCAN+rVV10 without spin, by our plane-wave PAW DFT code. That relaxed the cell's atoms again at its volume, to 0.003 eV/Å, and found its force constants by perturbation theory, at 500 eV and Γ. They were interpolated to 4×4×4 wavevectors, with the long-ranged forces of the Born charges. A mode's diffusivity sums its couplings to the others by the heat flux, and we gave that sum's delta function a Gaussian's standard deviation of 1.4 meV, which is four spacings of the lower half of the modes. The modes have Bose–Einstein statistics, and the structure is frozen at every temperature. Anharmonicity, the long free paths of sound waves, any electrons' heat and a film's interfaces are left out.", "known_error": "It usually reads low, and it failed its check on films. For about 55 bulk oxide glasses at room temperature, it gave a median 0.8 of the measured value, and 0.65 to 1.1 for eight in ten. About a quarter of those were measured as diffusivities, which we multiplied by our own heat capacities. For 19 oxide and nitride films the median was 0.8 too, but that range was 0.5 to 1.6, and it predicted the changes between one laboratory's films no better than assuming none. In–Zn and In–Ga–Zn oxides read 0.45 to 0.75, and no oxide of Hf or Zr could be checked. Other temperatures are nearly unchecked, and the cold values can be much lower still, as Si₃N₄'s was at 100 K.", "at_300_k_w_per_m_k": 0.744, "along_x_y_and_z_at_300_k_w_per_m_k": [0.83, 0.797, 0.605], "by_temperature_w_per_m_k": {"100 K": 0.379, "150 K": 0.525, "200 K": 0.623, "250 K": 0.693, "300 K": 0.744, "400 K": 0.812, "500 K": 0.852, "600 K": 0.878}}, "dielectric_response": {"method": "Perturbation theory in r²SCAN+rVV10 by our DFT code, on a shifted 2×2×2 mesh, with the ions' part from the harmonic modes at Γ. One soft mode can dominate that part in a cell.", "known_error": "These weren't themselves checked against measurements. In 356 oxide cells both constants were a median 2% above those of a method in VASP, whose static constant erred by about 25% against measured oxides. That one was 1.6 to 1.8 times too high for five of nine films with much La or Zr, and only 0.4 to 0.6 of the four highest measured constants, those of Nb₂O₅, SrTa₂O₆, LaLuO₃ and a bismuth borate.", "electronic_dielectric_constant": 3.06, "static_dielectric_constant": 8.67, "mean_born_charges_e": {"B": 1.62, "Ca": 2.39, "N": -2.15, "O": -1.9, "Si": 3.04, "Y": 3.62}}, "notes_on_the_results": {"caution": ["In this cell, as last relaxed in r²SCAN+rVV10 by our DFT code, boron has only two neighbours within 2 Å at 3 of 6 sites. The learned potential's fast quench often leaves such atoms, which a real glass needn't have. In r²SCAN+rVV10, cells with them typically have a harmonic mode at 1,800 to 2,100 cm⁻¹, which cells without them lack."]}, "run_times": ["r²SCAN+rVV10 relaxation, perturbation theory with a field and Allen–Feldman sums in our DFT code (101 atoms): 529 s on 16 vCPUs (AMD EPYC)."]}